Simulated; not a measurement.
{"formula": "Mg2B24C", "space_group": "P-4n2", "property": "point defect", "of": {"defect": "P on C's site"}, "method": {"name": "DD-RSH-CAM supercell at one k-point, with the atoms held where r²SCAN left them after a search in PBEsol, and corrected for its size", "program": "VASP 6.6.1, with our DFT code for the band gap and the permittivities, and pydefect 0.10.1 for the correction", "known_error": "Seventeen donors' levels were 0.19 eV from measured ones on average, but the six deeper than 0.1 eV were 0.4 off and the worst 1.7."}, "notes": ["Charges from +1 to −1 were calculated, in a supercell of 108 atoms whose images lie 10.2 Å apart. There, at one mean-value k-point, away from Γ, VASP relaxed seven defect structures with PBEsol, and then, with r²SCAN, the best at each charge that the defect held. A relaxation stops, often at its first step in the second functional, once it is predicted to gain under 4 meV more in the first or 8 meV in the second, and that gain is counted. One that runs out of steps may have up to 50 meV left. The size correction (after Kumagai and Oba) uses a static permittivity of 10.2.", "The remaining notes are on the crystal's structure and ground state.", "The gap in r²SCAN is typically 20 to 30% too narrow, by our tests."], "caution": "Some of these results are doubtful; see the notes after them.", "values": {"stable_charges": null, "transition_levels": null}, "structure": {"cell": {"a": 8.947, "c": 5.077}, "sites": [["Mg", "2a", 0, 0, 0], ["Mg", "2c", 0, 0.5, 0.25], ["B", "8i", 0.0778, 0.2407, 0.9153], ["B", "8i", 0.0797, 0.3252, 0.5985], ["B", "8i", 0.0926, 0.7692, 0.0874], ["B", "8i", 0.0985, 0.6938, 0.4164], ["B", "8i", 0.116, 0.1283, 0.6245], ["B", "8i", 0.2354, 0.2514, 0.4149], ["C", "2b", 0, 0, 0.5]], "relaxed_in": "r²SCAN", "starting_structure": "a calculated one from the Materials Project"}, "ground_state": {"method": "r²SCAN", "program": "our DFT code", "energy_above_hull_meV_per_atom": 0, "magnetic_order": "none"}, "notes_on_the_results": {"notes": ["VASP then ran DD-RSH-CAM on two of the defect's structures and on the perfect cell, with the atoms held. Those are the states that were stable in r²SCAN or might become so, and the hybrid hasn't tested any other charge. The valence-band top is the perfect cell's highest level, moved by r²SCAN's step from its k-point to the true top, and the gap of 3.5 eV is DD-RSH-CAM's by our DFT code. DD-RSH-CAM's share of exact exchange falls from 100% at short range to 13% at long range, which is the inverse of the crystal's electronic permittivity, and is half way between at 0.3 Å.", "Its levels in DD-RSH-CAM aren't settled, since at a charge of 0 a carrier has a wide orbital, which in so small a cell gains up to 0.3 eV too much by exchange with itself.", "Counting from the valence-band top, the study from r²SCAN's energies, in HSE06's gap of 3.4 eV, has (+1/0) shallow, about 0.056 eV from the conduction-band bottom by a hydrogen-like model.", "These further numbers aren't settled. By DD-RSH-CAM's own states, at +1 and 0, (+1/0) lies 0.31 eV below the conduction-band bottom. The energy of so spread an electron depends on the cell. At its one k-point, the perfect crystal's lowest empty level lies 0.53 eV above the conduction-band bottom, and the electron gains up to 0.25 eV by exchange with itself."]}, "run_times": {"this_property": ["Our DFT code, r²SCAN DFPT permittivity and Born charges with their ground state (54 atoms, 54 k-points, further k-points of its own for the field's response): 35 s on 16 vCPUs (AMD EPYC).", "Our DFT code, RPA@r²SCAN dielectric matrix at one q-point with its ground state (54 atoms, 2 k-points, 1,695 empty bands, 150 eV screening cutoff): 72 s on 16 vCPUs (AMD EPYC).", "Our DFT code, DD-RSH-CAM single point (54 atoms, 45 k-points): 2.6 min on 16 vCPUs (AMD EPYC).", "Our DFT code, DD-RSH-CAM's screened stand-in single point with band energies (54 atoms, 45 k-points, bands at 1 k-point): 2.9 min on 16 vCPUs (AMD EPYC).", "Our DFT code, r²SCAN single point (54 atoms, 24 k-points): 19 s on 4 vCPUs (AMD EPYC).", "Our DFT code, HSE06 single point with band energies (54 atoms, 45 k-points, bands at 1 k-point): 2.7 min on 16 vCPUs (AMD EPYC).", "Our DFT code, r²SCAN single point with band energies (54 atoms, 54 k-points, bands at 4 k-points): 11 s on 16 vCPUs (AMD EPYC).", "Our DFT code, r²SCAN DFPT Γ-point phonons, permittivity and Born charges with their ground state (54 atoms, 54 k-points, further k-points of its own for the field's response): 3.8 min on 16 vCPUs (AMD EPYC).", "pydefect, finite-size charge corrections, 7 runs: 2 to 3 s each on 4 vCPUs (AMD EPYC), summing to 18 s.", "Its runs, timed or not, include those on the perfect crystal, and the semilocal search for the defect's structures."]}}